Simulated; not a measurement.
{"formula": "V2FePd", "space_group": "P4/mmm", "property": "orbital make-up of the electronic states", "method": {"name": "r²SCAN, with Löwdin's projections of the states", "program": "our DFT code", "known_error": "In our tests on 61 crystals, our DFT code and VASP agreed within 0.05 eV on a centre and 1 point on a share nine times in ten, but another choice of orbitals often changes a share by 10 to 60% of itself, and typically moves a centre by 0.1 eV, or by 0.3 for an early metal's d and 0.7 for a metal's p."}, "notes": ["Our DFT code projects the states on free atoms' orbitals, made orthogonal by Löwdin's method, and our own script averages over energy, so counts and shares are approximate.", "A shell's centre is the mean energy of the middle 80% of its filled states, over all its element's atoms, and its marks are the means around their 10% and 90% points. Its count includes its share of the bonds, so a formally empty shell has one too.", "Energies are from the Fermi level, and states are counted down to −12 eV, or −17 for V 3d. A shell may have gaps between its marks, so its centre is a mean and needn't be a level. Weight in a distant band can pull a mark far out, and the centre too.", "Densities of states are of both spins, and are converged to about 5%, except beside narrow peaks and in dips. Those at the Fermi level are averaged over about 0.1 eV, so beside a steep edge they take in its tail.", "The rest of the states lies in shells that aren't named, such as most elements' outer s, or in no orbital, as between the atoms. Most metals' empty p shells aren't projected on, so their neighbours' counts and shares take in part of that weight.", "The remaining notes are on the crystal's structure and ground state.", "r²SCAN puts the magnetic metals Cr, Fe and Co too low in energy beside many of their compounds, so one that has been made can seem unstable, most of all where that element is among its competing phases.", "r²SCAN can give a metal moments that are too large, or that the real one lacks, and can choose the wrong order."], "caution": "The crystal's structure or ground state is in some doubt; see the notes after the results.", "values": {"filled_shells": {"V 3d": {"electrons_per_atom": 3.9, "centre_eV": -1.95, "lower_mark_eV": -4.4, "upper_mark_eV": -0.3}, "Fe 3d": {"electrons_per_atom": 6.8, "centre_eV": -2.35, "lower_mark_eV": -3.9, "upper_mark_eV": -0.8}, "Pd 4d": {"electrons_per_atom": 9.2, "centre_eV": -3.89, "lower_mark_eV": -5.3, "upper_mark_eV": -1.9}}, "states_at_the_fermi_level_per_eV_per_atom": 0.76, "mean_states_per_eV_per_atom_in_ranges_from_the_fermi_level": {"−1.5 to 0 eV": 1.08, "−0.3 to 0 eV": 0.83, "0 to 0.3 eV": 1.07, "0 to 1.5 eV": 1.17}, "shares_at_the_fermi_level_percent": {"V 3d": 67, "Fe 3d": 17, "Pd 4d": 5, "the rest": 11}, "states_at_the_fermi_level_per_eV_per_atom_of_its_element": {"V 3d": 1.02, "Fe 3d": 0.52, "Pd 4d": 0.15}}, "structure": {"cell": {"a": 2.709, "c": 7.026}, "sites": [["V", "2g", 0, 0, 0.2221], ["Fe", "1c", 0.5, 0.5, 0], ["Pd", "1d", 0.5, 0.5, 0.5]], "relaxed_in": "r²SCAN", "starting_structure": "a calculated one from the Alexandria database"}, "ground_state": {"method": "r²SCAN", "program": "our DFT code", "energy_above_hull_meV_per_atom": 135, "magnetic_order": "antiferromagnetic", "kind_of_order_is_decided_in_this_method": false}, "notes_on_the_results": {"notes": ["Within 1.5 eV of the Fermi level the density of states, per eV and atom and averaged over about 0.1 eV, is highest (1.52) at −0.55 eV. It stays above half of that from −2.23 to −0.03 eV, which reaches beyond those 1.5 eV. Within 1.5 eV of the Fermi level it is lowest (0.76) at the Fermi level.", "The remaining notes are on the crystal's structure and ground state.", "The magnetic order is undecided, since the lowest states are too close to rank with confidence."]}, "run_times": {"this_property": ["Our DFT code, r²SCAN single point with density of states (8 atoms, 10×10×10 k-mesh, 18×18×18 k-mesh for the density of states, spin-polarised): 32 s on 16 vCPUs (AMD EPYC)."]}}